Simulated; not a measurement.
{"material": "monolayer WSi₂N₄ on Mg(10-10)", "family": "contacts to monolayer semiconductors", "design": {"channel": "WSi2N4", "contact": "Mg", "face": "(10-10)"}, "system": "monolayer WSi₂N₄ on Mg(10-10)", "channel": "WSi₂N₄", "contact": "Mg", "contact_structure": "hcp", "contact_face": "(10-10)", "method": "One unstrained sheet on a slab of the contact, relaxed in r²SCAN+rVV10 by our DFT code, with 0.1 eV of Gaussian smearing, from a structure that the learned potential PET-MAD had chosen and relaxed. The free sheet's HSE06 band edges, with spin–orbit shifts from r²SCAN in VASP, are placed by the electrostatic potential at the sheet's innermost atoms. The values are the cells' weighted mean.", "check_against_measurements": {"summary": "Against published spectra of 18 monolayers on clean conductors (such as those of Bruix et al.), hole barriers were 0.20 eV off (root mean square, and 0.64 at worst), and the change from one channel to another 0.13 eV off, while three monolayer transistors' electron barriers (Xing et al. and Liu et al.) were 0.16 to 0.63 eV under the calculated ones. The change from one contact to another is much less sure: in those spectra it was 0.23 eV off, no better than predicting no change (0.20), and in devices, mostly of thicker flakes that were calculated as one sheet, it was 0.34 eV off against 0.42, a gain that rests on one laboratory's series, with only 5 of 14 large calculated changes measured at half their size or more. One more measured contact gave no result, as its relaxation didn't settle. A later comparison, with one spectrum each of MoSSe, WSSe, PtTe₂, phosphorene, arsenene and PbI₂ (such as that of Sakano et al.), was worse: their hole barriers were 0.38 eV off (0.73 for phosphorene), and a change of channel 0.41 eV, against 0.73 for predicting none. Beyond those, only the dichalcogenides of Mo and W, PtSe₂, InSe and GaSe were compared. The other properties, the metallic compounds and most of the other contacts weren't.", "properties": {"electron barrier": {"bar": "missed, with an error of 0.23 eV in a change of contact in spectra, against 0.20 for predicting no change, though it met the bar in devices and, over all the spectra, for a change of channel", "least_change_taken_as_resolved": "0.45 eV"}, "hole barrier": {"bar": "missed, with an error of 0.23 eV in a change of contact in spectra, against 0.20 for predicting no change, though it met the bar in devices and, over all the spectra, for a change of channel", "least_change_taken_as_resolved": "0.45 eV"}}, "failed": {"a barrier's change between two contacts, against spectra": "an error in a change of 0.23 eV, against a bar of 0.40 and 0.20 for predicting no change, though it beat that against devices"}}, "limits": "This is an ideal, clean and static contact to an undoped sheet, unlike a metal that is evaporated straight onto one. The free sheet's edges are moved rigidly, which leaves out the contact's screening of the gap and the mixing of their states. Barriers read from transistors can be far lower. Only pure Fe, Co and Ni have spin, and no charge density wave is looked for, though a contact's free top layer can relax into one. The sheet can shift one thin slab's work function by up to about 0.3 eV.", "definitions": "The electron barrier is the sheet's conduction edge less the Fermi level, and the hole barrier the Fermi level less its valence edge. The spacing is between the two facing planes of atoms. The work of separation parts the two without letting either relax.", "free_sheet": {"structure": "MoSi₂N₄ type (α₁)", "lattice_A": [2.892, 2.892], "ionisation_energy_eV": 5.548, "electron_affinity_eV": 2.854}, "values": {"electron_barrier_eV": 0.44, "hole_barrier_eV": 2.254, "work_function_of_slab_underside_eV": 3.678, "vacuum_level_change_on_adding_sheet_eV": -0.38, "rigid_work_of_separation_J_per_m2": 0.235, "spacing_between_outer_planes_A": 3.495}, "cells": [{"contact_thickness": "8 planes", "contact_strains": [0.0414, -0.0274], "area_A2": 115.88, "weight": 0.5, "values": {"electron_barrier_eV": 0.49, "hole_barrier_eV": 2.204, "work_function_of_slab_underside_eV": 3.723, "vacuum_level_change_on_adding_sheet_eV": -0.376, "rigid_work_of_separation_J_per_m2": 0.231, "spacing_between_outer_planes_A": 3.514}, "largest_force_eV_per_A": 0.016, "structure_from_learned_potential": {"cell_A": [[0.0, 5.009, 0.0], [-23.135, 0.0, 0.0], [0.0, 0.0, 32.516]], "symbols": ["W", "N", "Si", "N", "N", "Si", "N", "W", "N", "Si", "N", "N", "Si", "N", "W", "N", "Si", "N", "N", "Si", "N", "W", "N", "Si", "N", "N", "Si", "N", "W", "N", "Si", "N", "N", "Si", "N", "W", "N", "Si", "N", "N", "Si", "N", "W", "N", "Si", "N", "N", "Si", "N", "W", "N", "Si", "N", "N", "Si", "N", "W", "N", "Si", "N", "N", "Si", "N", "W", "N", "Si", "N", "N", "Si", "N", "W", "N", "Si", "N", "N", "Si", "N", "W", "N", "Si", "N", "N", "Si", "N", "W", "N", "Si", "N", "N", "Si", "N", "W", "N", "Si", "N", "N", "Si", "N", "W", "N", "Si", "N", "N", "Si", "N", "W", "N", "Si", "N", "N", "Si", "N", "Mg", "Mg", "Mg", "Mg", "Mg", "Mg", "Mg", "Mg", "Mg", "Mg", "Mg", "Mg", "Mg", "Mg", "Mg", "Mg", "Mg", "Mg", "Mg", "Mg", "Mg", "Mg", "Mg", "Mg", "Mg", "Mg", "Mg", "Mg", "Mg", "Mg", "Mg", "Mg", "Mg", "Mg", "Mg", "Mg", "Mg", "Mg", "Mg", "Mg", "Mg", "Mg", "Mg", "Mg", "Mg", "Mg", "Mg", "Mg", "Mg", "Mg", "Mg", "Mg", "Mg", "Mg", "Mg", "Mg"], "positions_A": [[-29.146, 4.209, 21.981], [-29.162, 5.88, 23.246], [-29.164, 5.878, 24.974], [-27.718, 5.048, 25.5], [-29.128, 5.872, 20.701], [-29.1, 5.885, 19.005], [-27.656, 5.041, 18.468], [-30.591, 6.711, 21.949], [-30.608, 8.378, 23.22], [-30.611, 8.377, 24.949], [-29.169, 7.548, 25.481], [-30.575, 8.39, 20.674], [-30.555, 8.373, 18.974], [-29.106, 7.545, 18.471], [-26.256, 4.212, 22.018], [-26.262, 5.884, 23.284], [-26.263, 5.883, 25.01], [-24.809, 5.052, 25.516], [-26.25, 5.879, 20.748], [-26.238, 5.886, 19.055], [-24.814, 5.041, 18.501], [-27.702, 6.717, 22.003], [-27.713, 8.385, 23.27], [-27.714, 8.385, 24.997], [-26.264, 7.556, 25.514], [-27.691, 8.39, 20.726], [-27.675, 8.379, 19.022], [-26.24, 7.542, 18.513], [-23.366, 4.212, 22.012], [-23.358, 5.884, 23.278], [-23.358, 5.882, 25.004], [-21.902, 5.046, 25.489], [-23.374, 5.879, 20.742], [-23.387, 5.886, 19.049], [-21.969, 5.041, 18.453], [-24.811, 6.719, 22.022], [-24.81, 8.387, 23.287], [-24.811, 8.388, 25.014], [-23.355, 7.554, 25.509], [-24.812, 8.39, 20.746], [-24.812, 8.382, 19.04], [-23.384, 7.543, 18.507], [-20.476, 4.208, 21.967], [-20.46, 5.88, 23.232], [-20.459, 5.876, 24.96], [-19.006, 5.037, 25.438], [-20.495, 5.871, 20.685], [-20.52, 5.885, 18.989], [-19.09, 5.041, 18.377], [-21.92, 6.717, 21.991], [-21.909, 8.384, 23.259], [-21.908, 8.383, 24.987], [-20.453, 7.546, 25.468], [-21.933, 8.391, 20.715], [-21.946, 8.379, 19.012], [-20.514, 7.547, 18.457], [-17.584, 4.203, 21.913], [-17.571, 5.874, 23.176], [-17.57, 5.868, 24.907], [-16.123, 5.029, 25.394], [-17.602, 5.862, 20.623], [-17.622, 5.882, 18.926], [-16.174, 5.041, 18.321], [-19.03, 6.71, 21.934], [-19.015, 8.377, 23.205], [-19.014, 8.375, 24.934], [-17.564, 7.536, 25.417], [-19.046, 8.389, 20.66], [-19.062, 8.373, 18.96], [-17.619, 7.549, 18.404], [-14.69, 4.199, 21.881], [-14.687, 5.87, 23.143], [-14.687, 5.864, 24.875], [-13.247, 5.026, 25.38], [-14.697, 5.857, 20.588], [-14.702, 5.879, 18.89], [-13.237, 5.041, 18.306], [-16.138, 6.704, 21.885], [-16.129, 8.37, 23.159], [-16.128, 8.368, 24.889], [-14.685, 7.53, 25.386], [-16.147, 8.386, 20.613], [-16.156, 8.37, 18.914], [-14.7, 7.549, 18.372], [-11.796, 4.199, 21.886], [-11.804, 5.87, 23.149], [-11.806, 5.864, 24.881], [-10.369, 5.03, 25.404], [-11.786, 5.857, 20.594], [-11.774, 5.879, 18.896], [-10.302, 5.04, 18.331], [-13.243, 6.702, 21.87], [-13.246, 8.368, 23.145], [-13.246, 8.366, 24.875], [-11.808, 7.531, 25.391], [-13.241, 8.384, 20.598], [-13.238, 8.369, 18.899], [-11.775, 7.549, 18.377], [-8.902, 4.204, 21.927], [-8.919, 5.875, 23.19], [-8.922, 5.87, 24.92], [-7.483, 5.039, 25.453], [-8.882, 5.862, 20.637], [-8.857, 5.882, 18.94], [-7.392, 5.04, 18.394], [-10.348, 6.705, 21.895], [-10.362, 8.371, 23.169], [-10.364, 8.37, 24.899], [-8.927, 7.538, 25.43], [-10.336, 8.386, 20.623], [-10.322, 8.37, 18.924], [-8.861, 7.548, 18.418], [0.112, -0.015, 15.841], [-3.395, -0.017, 15.829], [-6.778, -0.004, 15.888], [-10.028, 0.01, 15.881], [-13.224, 0.017, 15.866], [-16.417, 0.012, 15.878], [-19.658, -0.001, 15.891], [-21.377, 2.498, 15.066], [-1.644, 2.498, 15.064], [-5.056, 2.498, 15.065], [-8.368, 2.507, 15.078], [-11.613, 2.515, 15.08], [-14.832, 2.515, 15.08], [-18.072, 2.509, 15.08], [-21.482, 0.0, 13.168], [-1.652, 0.0, 13.168], [-4.958, 0.0, 13.168], [-8.262, 0.0, 13.168], [-11.567, 0.0, 13.168], [-14.872, 0.0, 13.168], [-18.177, 0.0, 13.168], [-19.83, 2.504, 12.374], [0.0, 2.504, 12.374], [-3.305, 2.504, 12.374], [-6.61, 2.504, 12.374], [-9.915, 2.504, 12.374], [-13.22, 2.504, 12.374], [-16.525, 2.504, 12.374], [-19.83, 0.0, 10.422], [0.0, 0.0, 10.422], [-3.305, 0.0, 10.422], [-6.61, 0.0, 10.422], [-9.915, 0.0, 10.422], [-13.22, 0.0, 10.422], [-16.525, 0.0, 10.422], [-18.177, 2.504, 9.677], [-21.482, 2.504, 9.677], [-1.652, 2.504, 9.677], [-4.958, 2.504, 9.677], [-8.262, 2.504, 9.677], [-11.567, 2.504, 9.677], [-14.872, 2.504, 9.677], [-18.177, 0.0, 7.696], [-21.482, 0.0, 7.696], [-1.652, 0.0, 7.696], [-4.958, 0.0, 7.696], [-8.262, 0.0, 7.696], [-11.567, 0.0, 7.696], [-14.872, 0.0, 7.696], [-16.525, 2.504, 7.0], [-19.83, 2.504, 7.0], [0.0, 2.504, 7.0], [-3.305, 2.504, 7.0], [-6.61, 2.504, 7.0], [-9.915, 2.504, 7.0], [-13.22, 2.504, 7.0]]}, "structure_after_dft": {"cell_A": [[0.0, 5.009, 0.0], [-23.135, 0.0, 0.0], [0.0, 0.0, 32.516]], "symbols": ["W", "N", "Si", "N", "N", "Si", "N", "W", "N", "Si", "N", "N", "Si", "N", "W", "N", "Si", "N", "N", "Si", "N", "W", "N", "Si", "N", "N", "Si", "N", "W", "N", "Si", "N", "N", "Si", "N", "W", "N", "Si", "N", "N", "Si", "N", "W", "N", "Si", "N", "N", "Si", "N", "W", "N", "Si", "N", "N", "Si", "N", "W", "N", "Si", "N", "N", "Si", "N", "W", "N", "Si", "N", "N", "Si", "N", "W", "N", "Si", "N", "N", "Si", "N", "W", "N", "Si", "N", "N", "Si", "N", "W", "N", "Si", "N", "N", "Si", "N", "W", "N", "Si", "N", "N", "Si", "N", "W", "N", "Si", "N", "N", "Si", "N", "W", "N", "Si", "N", "N", "Si", "N", "Mg", "Mg", "Mg", "Mg", "Mg", "Mg", "Mg", "Mg", "Mg", "Mg", "Mg", "Mg", "Mg", "Mg", "Mg", "Mg", "Mg", "Mg", "Mg", "Mg", "Mg", "Mg", "Mg", "Mg", "Mg", "Mg", "Mg", "Mg", "Mg", "Mg", "Mg", "Mg", "Mg", "Mg", "Mg", "Mg", "Mg", "Mg", "Mg", "Mg", "Mg", "Mg", "Mg", "Mg", "Mg", "Mg", "Mg", "Mg", "Mg", "Mg", "Mg", "Mg", "Mg", "Mg", "Mg", "Mg"], "positions_A": [[-29.146, 4.215, 22.202], [-29.149, 5.885, 23.452], [-29.149, 5.885, 25.186], [-27.703, 5.051, 25.683], [-29.143, 5.884, 20.951], [-29.139, 5.886, 19.218], [-27.694, 5.049, 18.729], [-30.592, 6.719, 22.196], [-30.595, 8.388, 23.447], [-30.595, 8.388, 25.181], [-29.15, 7.554, 25.68], [-30.588, 8.39, 20.945], [-30.586, 8.387, 19.211], [-29.14, 7.554, 18.728], [-26.254, 4.215, 22.208], [-26.256, 5.885, 23.459], [-26.255, 5.886, 25.192], [-24.808, 5.051, 25.686], [-26.253, 5.884, 20.958], [-26.252, 5.886, 19.226], [-24.81, 5.049, 18.732], [-27.7, 6.72, 22.205], [-27.702, 8.389, 23.456], [-27.702, 8.39, 25.19], [-26.256, 7.556, 25.686], [-27.698, 8.39, 20.955], [-27.696, 8.388, 19.22], [-26.252, 7.553, 18.735], [-23.363, 4.215, 22.207], [-23.361, 5.885, 23.458], [-23.361, 5.886, 25.192], [-21.914, 5.051, 25.682], [-23.364, 5.884, 20.957], [-23.366, 5.886, 19.225], [-21.924, 5.049, 18.727], [-24.809, 6.72, 22.209], [-24.808, 8.39, 23.459], [-24.808, 8.39, 25.193], [-23.361, 7.556, 25.685], [-24.809, 8.39, 20.958], [-24.809, 8.388, 19.224], [-23.366, 7.554, 18.734], [-20.471, 4.215, 22.2], [-20.468, 5.885, 23.45], [-20.468, 5.884, 25.184], [-19.02, 5.049, 25.673], [-20.474, 5.884, 20.949], [-20.478, 5.886, 19.216], [-19.035, 5.049, 18.713], [-21.917, 6.72, 22.204], [-21.914, 8.389, 23.455], [-21.914, 8.39, 25.189], [-20.467, 7.554, 25.678], [-21.919, 8.39, 20.954], [-21.922, 8.388, 19.219], [-20.478, 7.554, 18.727], [-17.579, 4.214, 22.189], [-17.576, 5.884, 23.439], [-17.576, 5.883, 25.174], [-16.13, 5.047, 25.664], [-17.583, 5.882, 20.937], [-17.586, 5.886, 19.203], [-16.14, 5.05, 18.7], [-19.025, 6.719, 22.194], [-19.022, 8.388, 23.445], [-19.022, 8.388, 25.179], [-17.575, 7.552, 25.668], [-19.029, 8.39, 20.943], [-19.031, 8.387, 19.209], [-17.586, 7.554, 18.716], [-14.687, 4.213, 22.182], [-14.686, 5.883, 23.432], [-14.686, 5.882, 25.167], [-13.241, 5.047, 25.66], [-14.688, 5.881, 20.928], [-14.69, 5.885, 19.194], [-13.241, 5.05, 18.696], [-16.133, 6.718, 22.184], [-16.131, 8.387, 23.436], [-16.131, 8.387, 25.17], [-14.686, 7.551, 25.662], [-16.136, 8.39, 20.933], [-16.137, 8.387, 19.199], [-14.69, 7.555, 18.709], [-11.795, 4.213, 22.183], [-11.797, 5.883, 23.433], [-11.797, 5.882, 25.168], [-10.353, 5.048, 25.665], [-11.794, 5.881, 20.929], [-11.792, 5.885, 19.195], [-10.342, 5.049, 18.702], [-13.241, 6.718, 22.18], [-13.241, 8.387, 23.432], [-13.241, 8.386, 25.167], [-11.797, 7.551, 25.662], [-13.241, 8.39, 20.93], [-13.241, 8.386, 19.195], [-11.792, 7.554, 18.71], [-8.903, 4.214, 22.191], [-8.906, 5.884, 23.441], [-8.906, 5.883, 25.176], [-7.462, 5.049, 25.674], [-8.9, 5.882, 20.938], [-8.896, 5.885, 19.205], [-7.448, 5.049, 18.715], [-10.349, 6.718, 22.185], [-10.352, 8.387, 23.437], [-10.352, 8.387, 25.171], [-8.908, 7.553, 25.67], [-10.346, 8.39, 20.935], [-10.345, 8.387, 19.2], [-8.896, 7.554, 18.718], [0.007, -0.006, 15.186], [-3.309, -0.006, 15.186], [-6.63, -0.004, 15.202], [-9.931, -0.001, 15.215], [-13.22, 0.001, 15.222], [-16.509, -0.0, 15.216], [-19.809, -0.004, 15.204], [-21.468, 2.5, 14.582], [-1.651, 2.498, 14.58], [-4.97, 2.5, 14.582], [-8.278, 2.502, 14.584], [-11.575, 2.504, 14.584], [-14.866, 2.504, 14.584], [-18.161, 2.502, 14.584], [-21.482, 0.0, 12.518], [-1.652, 0.0, 12.518], [-4.958, 0.0, 12.518], [-8.262, 0.0, 12.518], [-11.567, 0.0, 12.518], [-14.872, 0.0, 12.518], [-18.177, 0.0, 12.518], [-19.83, 2.504, 11.874], [0.0, 2.504, 11.874], [-3.305, 2.504, 11.874], [-6.61, 2.504, 11.874], [-9.915, 2.504, 11.874], [-13.22, 2.504, 11.874], [-16.525, 2.504, 11.874], [-19.83, 0.0, 9.834], [0.0, 0.0, 9.834], [-3.305, 0.0, 9.834], [-6.61, 0.0, 9.834], [-9.915, 0.0, 9.834], [-13.22, 0.0, 9.834], [-16.525, 0.0, 9.834], [-18.177, 2.504, 9.189], [-21.482, 2.504, 9.189], [-1.652, 2.504, 9.189], [-4.958, 2.504, 9.189], [-8.262, 2.504, 9.189], [-11.567, 2.504, 9.189], [-14.872, 2.504, 9.189], [-18.177, 0.0, 7.132], [-21.482, 0.0, 7.132], [-1.652, 0.0, 7.132], [-4.958, 0.0, 7.132], [-8.262, 0.0, 7.132], [-11.567, 0.0, 7.132], [-14.872, 0.0, 7.132], [-16.525, 2.504, 6.498], [-19.83, 2.504, 6.498], [0.0, 2.504, 6.498], [-3.305, 2.504, 6.498], [-6.61, 2.504, 6.498], [-9.915, 2.504, 6.498], [-13.22, 2.504, 6.498]]}}, {"contact_thickness": "10 planes", "contact_strains": [0.0414, -0.0274], "area_A2": 115.88, "weight": 0.5, "values": {"electron_barrier_eV": 0.39, "hole_barrier_eV": 2.304, "work_function_of_slab_underside_eV": 3.633, "vacuum_level_change_on_adding_sheet_eV": -0.385, "rigid_work_of_separation_J_per_m2": 0.239, "spacing_between_outer_planes_A": 3.477}, "largest_force_eV_per_A": 0.014, "structure_from_learned_potential": {"cell_A": [[0.0, 5.009, 0.0], [-23.135, 0.0, 0.0], [0.0, 0.0, 35.225]], "symbols": ["W", "N", "Si", "N", "N", "Si", "N", "W", "N", "Si", "N", "N", "Si", "N", "W", "N", "Si", "N", "N", "Si", "N", "W", "N", "Si", "N", "N", "Si", "N", "W", "N", "Si", "N", "N", "Si", "N", "W", "N", "Si", "N", "N", "Si", "N", "W", "N", "Si", "N", "N", "Si", "N", "W", "N", "Si", "N", "N", "Si", "N", "W", "N", "Si", "N", "N", "Si", "N", "W", "N", "Si", "N", "N", "Si", "N", "W", "N", "Si", "N", "N", "Si", "N", "W", "N", "Si", "N", "N", "Si", "N", "W", "N", "Si", "N", "N", "Si", "N", "W", "N", "Si", "N", "N", "Si", "N", "W", "N", "Si", "N", "N", "Si", "N", "W", "N", "Si", "N", "N", "Si", "N", "Mg", "Mg", "Mg", "Mg", "Mg", "Mg", "Mg", "Mg", "Mg", "Mg", "Mg", "Mg", "Mg", "Mg", "Mg", "Mg", "Mg", "Mg", "Mg", "Mg", "Mg", "Mg", "Mg", "Mg", "Mg", "Mg", "Mg", "Mg", "Mg", "Mg", "Mg", "Mg", "Mg", "Mg", "Mg", "Mg", "Mg", "Mg", "Mg", "Mg", "Mg", "Mg", "Mg", "Mg", "Mg", "Mg", "Mg", "Mg", "Mg", "Mg", "Mg", "Mg", "Mg", "Mg", "Mg", "Mg", "Mg", "Mg", "Mg", "Mg", "Mg", "Mg", "Mg", "Mg", "Mg", "Mg", "Mg", "Mg", "Mg", "Mg"], "positions_A": [[-29.117, 4.218, 24.687], [-29.132, 5.89, 25.951], [-29.134, 5.888, 27.68], [-27.689, 5.058, 28.205], [-29.1, 5.881, 23.406], [-29.072, 5.893, 21.71], [-27.625, 5.049, 21.171], [-30.562, 6.72, 24.657], [-30.577, 8.388, 25.928], [-30.58, 8.387, 27.657], [-29.138, 7.558, 28.186], [-30.547, 8.399, 23.382], [-30.528, 8.381, 21.683], [-29.078, 7.554, 21.176], [-26.227, 4.221, 24.724], [-26.234, 5.894, 25.99], [-26.235, 5.893, 27.716], [-24.783, 5.062, 28.224], [-26.22, 5.888, 23.453], [-26.206, 5.894, 21.76], [-24.78, 5.049, 21.208], [-27.672, 6.726, 24.707], [-27.684, 8.394, 25.975], [-27.685, 8.395, 27.702], [-26.236, 7.566, 28.22], [-27.661, 8.4, 23.43], [-27.646, 8.387, 21.727], [-26.209, 7.551, 21.218], [-23.337, 4.221, 24.724], [-23.332, 5.894, 25.99], [-23.332, 5.893, 27.716], [-21.877, 5.058, 28.206], [-23.343, 5.888, 23.454], [-23.354, 5.895, 21.761], [-21.936, 5.049, 21.17], [-24.782, 6.728, 24.73], [-24.783, 8.397, 25.996], [-24.783, 8.398, 27.722], [-23.329, 7.566, 28.221], [-24.782, 8.399, 23.454], [-24.78, 8.389, 21.749], [-23.351, 7.551, 21.219], [-20.447, 4.218, 24.687], [-20.434, 5.89, 25.952], [-20.433, 5.888, 27.68], [-18.98, 5.049, 28.161], [-20.464, 5.881, 23.406], [-20.488, 5.894, 21.71], [-19.059, 5.048, 21.1], [-21.891, 6.726, 24.708], [-21.882, 8.394, 25.975], [-21.882, 8.395, 27.702], [-20.427, 7.558, 28.187], [-21.902, 8.4, 23.431], [-21.914, 8.387, 21.728], [-20.482, 7.554, 21.177], [-17.556, 4.213, 24.639], [-17.543, 5.884, 25.902], [-17.542, 5.881, 27.633], [-16.094, 5.042, 28.12], [-17.573, 5.871, 23.349], [-17.593, 5.89, 21.651], [-16.147, 5.048, 21.046], [-19.002, 6.72, 24.657], [-18.988, 8.388, 25.928], [-18.986, 8.387, 27.658], [-17.536, 7.549, 28.142], [-19.016, 8.399, 23.383], [-19.032, 8.381, 21.683], [-17.589, 7.557, 21.13], [-14.662, 4.21, 24.607], [-14.658, 5.881, 25.869], [-14.657, 5.876, 27.601], [-13.215, 5.039, 28.103], [-14.669, 5.867, 23.314], [-14.676, 5.888, 21.616], [-13.213, 5.049, 21.028], [-16.109, 6.715, 24.611], [-16.1, 8.382, 25.885], [-16.099, 8.381, 27.616], [-14.654, 7.543, 28.112], [-16.119, 8.396, 23.339], [-16.128, 8.378, 21.641], [-14.674, 7.557, 21.098], [-11.767, 4.21, 24.606], [-11.773, 5.881, 25.869], [-11.774, 5.876, 27.601], [-10.336, 5.042, 28.12], [-11.76, 5.867, 23.314], [-11.749, 5.888, 21.615], [-10.278, 5.048, 21.045], [-13.214, 6.713, 24.593], [-13.215, 8.379, 25.868], [-13.216, 8.378, 27.599], [-11.776, 7.543, 28.112], [-13.214, 8.394, 23.322], [-13.212, 8.377, 21.623], [-11.751, 7.557, 21.097], [-8.873, 4.213, 24.638], [-8.887, 5.884, 25.901], [-8.89, 5.88, 27.632], [-7.451, 5.049, 28.161], [-8.856, 5.871, 23.348], [-8.832, 5.89, 21.651], [-7.366, 5.048, 21.1], [-10.319, 6.715, 24.611], [-10.33, 8.381, 25.885], [-10.332, 8.381, 27.615], [-8.894, 7.549, 28.142], [-10.31, 8.396, 23.339], [-10.297, 8.378, 21.64], [-8.836, 7.557, 21.129], [0.104, -0.017, 18.553], [-3.4, -0.018, 18.547], [-6.775, -0.002, 18.605], [-10.023, 0.014, 18.6], [-13.216, 0.021, 18.588], [-16.41, 0.015, 18.602], [-19.656, -0.001, 18.61], [-21.378, 2.498, 17.771], [-1.648, 2.496, 17.768], [-5.056, 2.497, 17.77], [-8.366, 2.509, 17.785], [-11.609, 2.518, 17.788], [-14.826, 2.518, 17.788], [-18.068, 2.509, 17.786], [-21.482, 0.0, 15.888], [-1.652, 0.0, 15.888], [-4.958, 0.0, 15.888], [-8.262, 0.0, 15.888], [-11.567, 0.0, 15.888], [-14.872, 0.0, 15.888], [-18.177, 0.0, 15.888], [-19.83, 2.504, 15.073], [0.0, 2.504, 15.073], [-3.305, 2.504, 15.073], [-6.61, 2.504, 15.073], [-9.915, 2.504, 15.073], [-13.22, 2.504, 15.073], [-16.525, 2.504, 15.073], [-19.83, 0.0, 13.141], [0.0, 0.0, 13.141], [-3.305, 0.0, 13.141], [-6.61, 0.0, 13.141], [-9.915, 0.0, 13.141], [-13.22, 0.0, 13.141], [-16.525, 0.0, 13.141], [-18.177, 2.504, 12.376], [-21.482, 2.504, 12.376], [-1.652, 2.504, 12.376], [-4.958, 2.504, 12.376], [-8.262, 2.504, 12.376], [-11.567, 2.504, 12.376], [-14.872, 2.504, 12.376], [-18.177, 0.0, 10.418], [-21.482, 0.0, 10.418], [-1.652, 0.0, 10.418], [-4.958, 0.0, 10.418], [-8.262, 0.0, 10.418], [-11.567, 0.0, 10.418], [-14.872, 0.0, 10.418], [-16.525, 2.504, 9.678], [-19.83, 2.504, 9.678], [0.0, 2.504, 9.678], [-3.305, 2.504, 9.678], [-6.61, 2.504, 9.678], [-9.915, 2.504, 9.678], [-13.22, 2.504, 9.678], [-16.525, 0.0, 7.694], [-19.83, 0.0, 7.694], [0.0, 0.0, 7.694], [-3.305, 0.0, 7.694], [-6.61, 0.0, 7.694], [-9.915, 0.0, 7.694], [-13.22, 0.0, 7.694], [-14.872, 2.504, 7.0], [-18.177, 2.504, 7.0], [-21.482, 2.504, 7.0], [-1.652, 2.504, 7.0], [-4.958, 2.504, 7.0], [-8.262, 2.504, 7.0], [-11.567, 2.504, 7.0]]}, "structure_after_dft": {"cell_A": [[0.0, 5.009, 0.0], [-23.135, 0.0, 0.0], [0.0, 0.0, 35.225]], "symbols": ["W", "N", "Si", "N", "N", "Si", "N", "W", "N", "Si", "N", "N", "Si", "N", "W", "N", "Si", "N", "N", "Si", "N", "W", "N", "Si", "N", "N", "Si", "N", "W", "N", "Si", "N", "N", "Si", "N", "W", "N", "Si", "N", "N", "Si", "N", "W", "N", "Si", "N", "N", "Si", "N", "W", "N", "Si", "N", "N", "Si", "N", "W", "N", "Si", "N", "N", "Si", "N", "W", "N", "Si", "N", "N", "Si", "N", "W", "N", "Si", "N", "N", "Si", "N", "W", "N", "Si", "N", "N", "Si", "N", "W", "N", "Si", "N", "N", "Si", "N", "W", "N", "Si", "N", "N", "Si", "N", "W", "N", "Si", "N", "N", "Si", "N", "W", "N", "Si", "N", "N", "Si", "N", "Mg", "Mg", "Mg", "Mg", "Mg", "Mg", "Mg", "Mg", "Mg", "Mg", "Mg", "Mg", "Mg", "Mg", "Mg", "Mg", "Mg", "Mg", "Mg", "Mg", "Mg", "Mg", "Mg", "Mg", "Mg", "Mg", "Mg", "Mg", "Mg", "Mg", "Mg", "Mg", "Mg", "Mg", "Mg", "Mg", "Mg", "Mg", "Mg", "Mg", "Mg", "Mg", "Mg", "Mg", "Mg", "Mg", "Mg", "Mg", "Mg", "Mg", "Mg", "Mg", "Mg", "Mg", "Mg", "Mg", "Mg", "Mg", "Mg", "Mg", "Mg", "Mg", "Mg", "Mg", "Mg", "Mg", "Mg", "Mg", "Mg", "Mg"], "positions_A": [[-29.116, 4.224, 24.924], [-29.119, 5.894, 26.174], [-29.119, 5.894, 27.908], [-27.673, 5.06, 28.405], [-29.114, 5.893, 23.673], [-29.11, 5.895, 21.94], [-27.665, 5.058, 21.45], [-30.562, 6.728, 24.919], [-30.565, 8.397, 26.17], [-30.565, 8.397, 27.905], [-29.12, 7.563, 28.402], [-30.559, 8.399, 23.668], [-30.557, 8.396, 21.934], [-29.111, 7.563, 21.451], [-26.225, 4.224, 24.93], [-26.226, 5.894, 26.18], [-26.225, 5.894, 27.913], [-24.779, 5.06, 28.407], [-26.224, 5.893, 23.679], [-26.222, 5.896, 21.947], [-24.779, 5.059, 21.454], [-27.671, 6.729, 24.927], [-27.672, 8.398, 26.178], [-27.672, 8.399, 27.912], [-26.226, 7.564, 28.407], [-27.669, 8.399, 23.676], [-27.667, 8.397, 21.942], [-26.223, 7.563, 21.457], [-23.333, 4.224, 24.929], [-23.332, 5.894, 26.179], [-23.332, 5.894, 27.913], [-21.884, 5.06, 28.404], [-23.334, 5.893, 23.679], [-23.336, 5.896, 21.947], [-21.894, 5.059, 21.449], [-24.779, 6.729, 24.93], [-24.779, 8.399, 26.181], [-24.779, 8.399, 27.914], [-23.331, 7.564, 28.406], [-24.779, 8.399, 23.68], [-24.779, 8.397, 21.945], [-23.336, 7.563, 21.457], [-20.441, 4.224, 24.923], [-20.439, 5.894, 26.173], [-20.439, 5.894, 27.907], [-18.992, 5.058, 28.397], [-20.444, 5.892, 23.672], [-20.448, 5.896, 21.939], [-19.005, 5.058, 21.437], [-21.887, 6.729, 24.926], [-21.885, 8.398, 26.177], [-21.885, 8.398, 27.911], [-20.438, 7.563, 28.401], [-21.889, 8.399, 23.676], [-21.891, 8.397, 21.941], [-20.448, 7.563, 21.45], [-17.55, 4.223, 24.914], [-17.547, 5.893, 26.165], [-17.547, 5.892, 27.899], [-16.101, 5.057, 28.389], [-17.552, 5.891, 23.662], [-17.556, 5.895, 21.928], [-16.11, 5.058, 21.426], [-18.995, 6.728, 24.918], [-18.993, 8.397, 26.169], [-18.993, 8.397, 27.903], [-17.546, 7.562, 28.393], [-18.998, 8.399, 23.667], [-19.001, 8.396, 21.933], [-17.556, 7.563, 21.442], [-14.658, 4.222, 24.908], [-14.656, 5.892, 26.158], [-14.656, 5.892, 27.893], [-13.212, 5.056, 28.387], [-14.659, 5.89, 23.654], [-14.66, 5.894, 21.92], [-13.212, 5.058, 21.421], [-16.103, 6.727, 24.909], [-16.102, 8.396, 26.162], [-16.102, 8.396, 27.896], [-14.656, 7.561, 28.388], [-16.106, 8.399, 23.659], [-16.107, 8.395, 21.925], [-14.66, 7.563, 21.436], [-11.765, 4.222, 24.909], [-11.767, 5.892, 26.159], [-11.766, 5.892, 27.894], [-10.322, 5.057, 28.39], [-11.764, 5.89, 23.655], [-11.763, 5.894, 21.921], [-10.313, 5.058, 21.426], [-13.211, 6.727, 24.906], [-13.212, 8.396, 26.158], [-13.212, 8.396, 27.893], [-11.767, 7.561, 28.388], [-13.211, 8.399, 23.656], [-13.212, 8.395, 21.922], [-11.763, 7.563, 21.436], [-8.873, 4.223, 24.915], [-8.876, 5.893, 26.165], [-8.876, 5.892, 27.9], [-7.431, 5.058, 28.398], [-8.87, 5.891, 23.662], [-8.867, 5.895, 21.929], [-7.418, 5.058, 21.438], [-10.319, 6.727, 24.91], [-10.322, 8.396, 26.162], [-10.321, 8.396, 27.897], [-8.877, 7.562, 28.394], [-10.317, 8.399, 23.66], [-10.316, 8.395, 21.925], [-8.868, 7.563, 21.442], [0.011, -0.009, 17.947], [-3.312, -0.009, 17.945], [-6.632, -0.005, 17.963], [-9.932, -0.001, 17.978], [-13.219, 0.0, 17.985], [-16.506, -0.002, 17.977], [-19.806, -0.006, 17.962], [-21.466, 2.498, 17.342], [-1.65, 2.497, 17.341], [-4.972, 2.498, 17.343], [-8.279, 2.502, 17.344], [-11.574, 2.504, 17.346], [-14.864, 2.504, 17.346], [-18.159, 2.501, 17.344], [-21.482, 0.0, 15.291], [-1.652, 0.0, 15.291], [-4.958, 0.0, 15.291], [-8.262, 0.0, 15.291], [-11.567, 0.0, 15.291], [-14.872, 0.0, 15.291], [-18.177, 0.0, 15.291], [-19.83, 2.504, 14.629], [0.0, 2.504, 14.629], [-3.305, 2.504, 14.629], [-6.61, 2.504, 14.629], [-9.915, 2.504, 14.629], [-13.22, 2.504, 14.629], [-16.525, 2.504, 14.629], [-19.83, 0.0, 12.617], [0.0, 0.0, 12.617], [-3.305, 0.0, 12.617], [-6.61, 0.0, 12.617], [-9.915, 0.0, 12.617], [-13.22, 0.0, 12.617], [-16.525, 0.0, 12.617], [-18.177, 2.504, 11.958], [-21.482, 2.504, 11.958], [-1.652, 2.504, 11.958], [-4.958, 2.504, 11.958], [-8.262, 2.504, 11.958], [-11.567, 2.504, 11.958], [-14.872, 2.504, 11.958], [-18.177, 0.0, 9.946], [-21.482, 0.0, 9.946], [-1.652, 0.0, 9.946], [-4.958, 0.0, 9.946], [-8.262, 0.0, 9.946], [-11.567, 0.0, 9.946], [-14.872, 0.0, 9.946], [-16.525, 2.504, 9.284], [-19.83, 2.504, 9.284], [0.0, 2.504, 9.284], [-3.305, 2.504, 9.284], [-6.61, 2.504, 9.284], [-9.915, 2.504, 9.284], [-13.22, 2.504, 9.284], [-16.525, 0.0, 7.238], [-19.83, 0.0, 7.238], [0.0, 0.0, 7.238], [-3.305, 0.0, 7.238], [-6.61, 0.0, 7.238], [-9.915, 0.0, 7.238], [-13.22, 0.0, 7.238], [-14.872, 2.504, 6.605], [-18.177, 2.504, 6.605], [-21.482, 2.504, 6.605], [-1.652, 2.504, 6.605], [-4.958, 2.504, 6.605], [-8.262, 2.504, 6.605], [-11.567, 2.504, 6.605]]}}], "run_times": ["starting structure from the learned potential PET-MAD, 2 runs (168 to 182 atoms): 203 to 211 s each on 16 vCPUs (AMD EPYC).", "r²SCAN+rVV10 relaxation in our DFT code, 2 runs (168 to 182 atoms): 2,628 to 2,892 s each on 60 vCPUs (Intel Xeon).", "r²SCAN+rVV10 single point in our DFT code, 2 runs (168 to 182 atoms): 232 to 319 s each on 60 vCPUs (AMD EPYC, Intel Xeon).", "r²SCAN+rVV10 single points on the whole and its two parts in our DFT code, 2 runs (168 to 182 atoms): 552 to 561 s each on 60 vCPUs (Intel Xeon)."]}